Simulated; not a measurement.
{"formula": "Ta6TeSe2", "space_group": "C2/m", "property": "plasma frequency and Fermi velocity", "method": {"name": "r²SCAN+rVV10", "program": "The DFT code and BoltzTraP2 26.3.1", "known_error": "In our tests on 28 metals, its plasma frequencies missed the measured ones by 13% in the median and were mostly too high, most of all in the magnets Fe and FeSn, at 1.7 and 2.6 times the measured."}, "notes": ["BoltzTraP2 interpolated the bands from 1148 irreducible k-points. The sums over the Fermi surface are at 300 K, without spin–orbit coupling. The plasma frequency is Drude's, unscreened. All electrons are taken to have one mean free path λ, which isn't calculated. Correlations that make electrons heavier are left out."], "values": {"plasma_frequency_eV": 1.88, "rms_fermi_velocity_1e5_m_per_s": 1.94, "resistivity_times_mean_free_path_1e-16_ohm_m2": 31.2, "lowest_plasma_frequency_eV": 1.56, "highest_plasma_frequency_eV": 2.04, "resistivity_times_mean_free_path_along_best_axis_1e-16_ohm_m2": 27.2, "resistivity_times_mean_free_path_along_worst_axis_1e-16_ohm_m2": 41.3}, "structure": {"cell": {"a": 14.404, "b": 4.783, "c": 10.486, "beta": 91.14}, "sites": [["Ta", "4i", 0.081, 0, 0.276], ["Ta", "4i", 0.084, 0, 0.576], ["Ta", "4i", 0.2487, 0, 0.428], ["Ta", "4i", 0.2526, 0, 0.7257], ["Ta", "4i", 0.4132, 0, 0.2729], ["Ta", "4i", 0.4176, 0, 0.5705], ["Te", "4i", 0.0884, 0, 0.8747], ["Se", "4i", 0.2445, 0, 0.1593], ["Se", "4i", 0.4197, 0, 0.8376]], "relaxed_in": "r²SCAN+rVV10", "starting_structure": "a calculated one from the Materials Project"}, "ground_state": {"method": "r²SCAN+rVV10", "program": "dft", "energy_above_hull_meV_per_atom": 7, "magnetic_order": "none"}, "notes_on_the_results": {"notes": ["The plasma frequency is 2.04 eV along b, 2.00 along a and 1.56 normal to the ab plane, with a root mean square of 1.88. On their own k-mesh, these sums have 0.72 states per eV and atom at the Fermi level.", "The resistivity times λ is 27.2 × 10⁻¹⁶ Ω m² along b, 28.5 at 2° from a and 41.3 at 2° from the normal to the ab plane, with a harmonic mean of 31.2."]}, "run_times": {"this_property": ["r²SCAN+rVV10 single point with band energies, 2 runs (18 atoms, 128 k-points): 3 s (bands at 69 k-points) and 3 s (bands at 168 k-points) on one H100 GPU.", "r²SCAN+rVV10 single point with band energies, 6 runs (18 atoms, 128 k-points): from 32 s (bands at 574 k-points) to 98 s (bands at 320 k-points) on 16 vCPUs, summing to 6.2 min.", "BoltzTraP2, band interpolation and Boltzmann transport, 4 runs (18 atoms, 9 bands): from 2 s (69 irreducible k-points) to 6 s (1,148 irreducible k-points) on 4 vCPUs (Intel Xeon), summing to 14 s.", "Together these used 1.7 vCPU-hours and 6 s of an H100."]}}